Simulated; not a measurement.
{"formula": "La8Au2In", "space_group": "C2/m", "property": "plasma frequency and Fermi velocity", "method": {"name": "r²SCAN", "program": "The DFT code and BoltzTraP2 26.3.1", "known_error": "In our tests on 28 metals, its plasma frequencies missed the measured ones by 13% in the median and were mostly too high, most of all in the magnets Fe and FeSn, at 1.7 and 2.6 times the measured."}, "notes": ["BoltzTraP2 interpolated the bands from 1334 irreducible k-points. The sums over the Fermi surface are at 300 K, without spin–orbit coupling. The plasma frequency is Drude's, unscreened. All electrons are taken to have one mean free path λ, which isn't calculated. Correlations that make electrons heavier are left out."], "structure": {"cell": {"a": 18.339, "b": 5.113, "c": 8.262, "beta": 114.21}, "sites": [["La", "4i", 0.0875, 0, 0.4573], ["La", "4i", 0.1792, 0, 0.9744], ["La", "4i", 0.3148, 0, 0.7082], ["La", "4i", 0.4581, 0, 0.2388], ["Au", "4i", 0.3103, 0, 0.3399], ["In", "2a", 0, 0, 0]], "relaxed_in": "r²SCAN", "starting_structure": "a calculated one from the Alexandria database"}, "values": {"plasma_frequency_eV": 2.2, "rms_fermi_velocity_1e5_m_per_s": 2.75, "resistivity_times_mean_free_path_1e-16_ohm_m2": 29.5, "lowest_plasma_frequency_eV": 1.7, "highest_plasma_frequency_eV": 2.47, "resistivity_times_mean_free_path_along_best_axis_1e-16_ohm_m2": 23.2, "resistivity_times_mean_free_path_along_worst_axis_1e-16_ohm_m2": 48.1}, "ground_state": {"method": "r²SCAN", "program": "dft", "energy_above_hull_meV_per_atom": 28, "magnetic_order": "none"}, "notes_on_the_results": {"notes": ["The plasma frequency is 2.47 eV along b, 2.34 at 19° from the normal to the ab plane and 1.70 at 19° from a, with a root mean square of 2.20. On their own k-mesh, these sums have 0.78 states per eV and atom at the Fermi level.", "The resistivity times λ is 23.2 × 10⁻¹⁶ Ω m² along b, 26.4 at 23° from the normal to the ab plane and 48.1 at 3° from [10−1], with a harmonic mean of 29.5."]}, "run_times": {"this_property": ["r²SCAN single point with band energies, 7 runs (11 atoms, 135 k-points): from 11 s (bands at 60 k-points) to 97 s (bands at 1,334 k-points) on 16 vCPUs (AMD EPYC), summing to 4.7 min.", "BoltzTraP2, band interpolation and Boltzmann transport, 4 runs (11 atoms): from 4 s (9 bands, 60 irreducible k-points) to 9 s (10 bands, 1,334 irreducible k-points) on 4 vCPUs (AMD EPYC), summing to 21 s.", "Together these used 76 vCPU-minutes."]}}